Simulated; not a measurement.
{"formula": "CaNi5Al7", "space_group": "Imm2", "property": "orbital make-up of the electronic states", "method": {"name": "r²SCAN, with Löwdin's projections of the states", "program": "our DFT code", "known_error": "In our tests on 61 crystals, our DFT code and VASP agreed within 0.05 eV on a centre and 1 point on a share nine times in ten, but another choice of orbitals often changes a share by 10 to 60% of itself, and typically moves a centre by 0.1 eV, or by 0.3 for an early metal's d and 0.7 for a metal's p."}, "notes": ["Our DFT code projects the states on free atoms' orbitals, made orthogonal by Löwdin's method, and our own script averages over energy, so counts and shares are approximate.", "A shell's centre is the mean energy of the middle 80% of its filled states, over all its element's atoms, and its marks are the means around their 10% and 90% points. Its count includes its share of the bonds, so a formally empty shell has one too.", "Energies are from the Fermi level, and states are counted down to −12 eV, or −17 for Al 3p. A shell may have gaps between its marks, so its centre is a mean and needn't be a level. Weight in a distant band can pull a mark far out, and the centre too.", "Densities of states are of both spins, and are converged to about 5%, except beside narrow peaks and in dips. Those at the Fermi level are averaged over about 0.1 eV, so beside a steep edge they take in its tail.", "The rest of the states lies in shells that aren't named, such as most elements' outer s, or in no orbital, as between the atoms. Most metals' empty p shells aren't projected on, so their neighbours' counts and shares take in part of that weight.", "The empty d shell of Ca is projected on for the shares, and not for the counts.", "The d shell of Ca is wide enough to take in part of the neighbours' states, so its weight at the Fermi level can be too high."], "values": {"filled_shells": {"Ni 3d": {"electrons_per_atom": 8.9, "centre_eV": -2.11, "lower_mark_eV": -3.6, "upper_mark_eV": -0.9}, "Al 3p": {"electrons_per_atom": 2.4, "centre_eV": -3.74, "lower_mark_eV": -7.8, "upper_mark_eV": -0.7}}, "states_at_the_fermi_level_per_eV_per_atom": 0.49, "mean_states_per_eV_per_atom_in_ranges_from_the_fermi_level": {"−1.5 to 0 eV": 0.92, "−0.3 to 0 eV": 0.54, "0 to 0.3 eV": 0.37, "0 to 1.5 eV": 0.31}, "shares_at_the_fermi_level_percent": {"Ni 3d": 43, "Al 3p": 39, "Ca 3d": 7, "the rest": 11}, "states_at_the_fermi_level_per_eV_per_atom_of_its_element": {"Ca 3d": 0.45, "Ni 3d": 0.54, "Al 3p": 0.35}}, "structure": {"cell": {"a": 4.963, "b": 8.595, "c": 8.432}, "sites": [["Ca", "2a", 0, 0, 0], ["Ni", "2b", 0, 0.5, 0.273], ["Ni", "8e", 0.2473, 0.2585, 0.7529], ["Al", "2a", 0, 0, 0.3495], ["Al", "2a", 0, 0, 0.6649], ["Al", "2b", 0, 0.5, 0.7319], ["Al", "4d", 0, 0.2911, 0.493], ["Al", "4d", 0, 0.3452, 0.0203]], "relaxed_in": "r²SCAN", "starting_structure": "a calculated one from the Alexandria database"}, "ground_state": {"method": "r²SCAN", "program": "our DFT code", "energy_above_hull_meV_per_atom": 81, "magnetic_order": "none"}, "notes_on_the_results": {"notes": ["Within 1.5 eV of the Fermi level the density of states, per eV and atom and averaged over about 0.1 eV, is highest (1.90) at −1.30 eV. It stays above half of that from −2.93 to −1.02 eV, which reaches beyond those 1.5 eV. Within 1.5 eV of the Fermi level it is lowest (0.21) at the upper end of that range."]}, "run_times": {"this_property": ["Our DFT code, r²SCAN single point with density of states, 2 runs (13 atoms, 8×8×8 k-mesh, 15×15×15 k-mesh for the density of states): 80 to 81 s each on 16 vCPUs (AMD EPYC).", "Of these, the runs added for the analysis of the shells (methods run: r²SCAN) used 22 vCPU-minutes.", "Of these, the runs added for the analysis of the Fermi level (methods run: r²SCAN) used 21 vCPU-minutes.", "A calculation may also rest on runs that weren't added for it."]}}